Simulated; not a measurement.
{"formula": "Li3LaNp2S6", "space_group": "C2/m", "property": "band gap", "method": {"name": "HSE06, without phonons or spin–orbit coupling", "program": "dft", "known_error": "We have no test on such magnets, and in our tests on four magnetic dioxides of actinides HSE06 missed the measured gap by 0.3 eV on average."}, "notes": ["Whether the gap is direct is judged in the zone of the magnetic cell, which is twice as large as the crystal's primitive cell and folds its bands.", "Spin–orbit coupling, which is left out, splits a partly filled f shell, and may change this gap markedly.", "The remaining notes are on the crystal's structure and ground state.", "A partly filled 5f shell has several states in r²SCAN, and a calculation can end in one that is up to 0.1 eV per atom above the lowest, with another gap and another ranking of the magnetic orders.", "The ground state's moments on neptunium are the spins alone, without the orbital moments that spin–orbit coupling brings. The real moments on neptunium, and their order, may be quite different, or they may vanish.", "r²SCAN puts the filled 5f levels of neptunium too high and the empty ones too low, so the real gap may be much wider than r²SCAN's.", "r²SCAN can choose the wrong magnetic order, or give one to a crystal that really has none."], "caution": "The crystal's structure or ground state is in some doubt; see the notes after the results.", "values": {"band_gap_eV": 1.7, "gap_type": "indirect", "least_direct_gap_eV": 1.74, "band_gap_with_spin_orbit_eV": null}, "structure": {"cell": {"a": 7.052, "b": 12.24, "c": 6.607, "beta": 110.65}, "sites": [["Li", "2a", 0, 0, 0], ["Li", "4g", 0, 0.3256, 0], ["La", "2d", 0, 0.5, 0.5], ["Np", "4h", 0, 0.1661, 0.5], ["S", "4i", 0.2433, 0, 0.7556], ["S", "8j", 0.2459, 0.1704, 0.246]], "relaxed_in": "r²SCAN", "starting_structure": "a calculated one from the Alexandria database"}, "ground_state": {"method": "r²SCAN", "program": "dft", "energy_above_hull_meV_per_atom": 41, "band_gap_eV": 0.93, "band_gap_with_spin_orbit_eV": 0.73, "magnetic_order": "antiferromagnetic", "kind_of_order_is_decided_in_this_method": false}, "notes_on_the_results": {"notes": ["HSE06 with spin–orbit coupling isn't set up here for magnets. The change that the coupling makes in r²SCAN would leave a gap of 1.50 eV, but what it does to this partly filled shell there needn't hold in HSE06.", "The remaining notes are on the crystal's structure and ground state.", "The magnetic order is undecided, since the lowest states are too close to rank with confidence.", "The gap depends on the order: in r²SCAN and on the same k-points, another state, with a net moment of 8.0 μB per formula unit, has a gap that is 0.33 eV narrower."]}, "run_times": {"this_property": ["HSE06 single point with band energies, 2 runs (24 atoms, 18 k-points, bands at 7 k-points, spin-polarised): 6.8 to 12 min each on 32 vCPUs.", "PBEsol+U single point, with its SCF unconverged (24 atoms, 6 k-points, spin-polarised): 2.9 min on 4 vCPUs (Intel Xeon).", "PBEsol+U single point, 2 runs (24 atoms, 6 k-points, spin-polarised): 22 s to 5.7 min each on 4 vCPUs (Intel Xeon).", "PBEsol+U search for the lowest filling of the orbitals (24 atoms, 6 k-points, spin-polarised, light settings): 3.0 min on 4 vCPUs (Intel Xeon).", "Together these used 11 vCPU-hours."]}}